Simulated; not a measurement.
{"formula": "SmFeC2", "space_group": "Amm2", "property": "Bader charges", "method": {"name": "r²SCAN, with Bader's analysis of the density", "program": "our DFT code", "known_error": "In our tests on ten compounds of lanthanides with 4f in the core, our DFT code's charge on the lanthanide was 0.03 to 0.08 e higher than VASP's, and no other element's differed by more."}, "notes": ["A Bader charge is not an oxidation state: in a salt it's usually smaller, and in an alloy it also counts how the atoms share the space.", "Our own script averages the atoms' charges, and gives any maximum of the density on a bond between two like atoms of a non-metal or metalloid to those atoms.", "Electrons between the atoms, as in an electride, count as an atom's unless the density has a maximum there.", "The remaining notes are on the crystal's structure and ground state.", "Sm is calculated as trivalent, with its 4f electrons held in the core, so their moment and levels are left out. Its PAW file is pslibrary's, regenerated with an added f projector that was set by agreement with VASP.", "r²SCAN puts the magnetic metals Cr, Fe and Co too low in energy beside many of their compounds, so one that has been made can seem unstable, most of all where that element is among its competing phases.", "r²SCAN can give a metal moments that are too large, or that the real one lacks, and can choose the wrong order."], "caution": "The crystal's structure or ground state is in some doubt; see the notes after the results.", "structure": {"cell": {"a": 3.882, "b": 4.542, "c": 5.942}, "sites": [["Sm", "2a", 0, 0, 0], ["Fe", "2b", 0.5, 0, 0.407], ["C", "4e", 0.5, 0.155, 0.7165]], "relaxed_in": "r²SCAN", "starting_structure": "a calculated one from the Materials Project"}, "values": {"mean_charges_e": {"Sm": 1.71, "Fe": 0.42, "C": -1.07}, "mean_basin_volumes_Å3": {"Sm": 16.9, "Fe": 12.7, "C": 11.4}}, "ground_state": {"method": "r²SCAN", "program": "our DFT code", "energy_above_hull_meV_per_atom": 5, "magnetic_order_without_4f_moments": "antiferromagnetic"}, "notes_on_the_results": {"notes": ["The remaining notes are on the crystal's structure and ground state.", "In its magnetic order, a distortion shifts atoms by up to 0.03 Å, which is averaged out in the structure that is given."]}, "run_times": {"this_property": ["Our DFT code, r²SCAN single point with Bader charges (16 atoms, 500 k-points, spin-polarised): 85 s on 16 vCPUs (AMD EPYC)."]}}